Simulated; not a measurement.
{"formula": "TmRuSi", "space_group": "Pnma", "property": "Bader charges", "method": {"name": "r²SCAN, with Bader's analysis of the density", "program": "our DFT code", "known_error": "In our tests on ten compounds of lanthanides with 4f in the core, our DFT code's charge on the lanthanide was 0.03 to 0.08 e higher than VASP's, and no other element's differed by more."}, "notes": ["A Bader charge is not an oxidation state: in a salt it's usually smaller, and in an alloy it also counts how the atoms share the space.", "Our own script averages the atoms' charges, and gives any maximum of the density on a bond between two like atoms of a non-metal or metalloid to those atoms.", "Electrons between the atoms, as in an electride, count as an atom's unless the density has a maximum there.", "The remaining notes are on the crystal's structure and ground state.", "Tm is calculated as trivalent, with its 4f electrons held in the core, so their moment and levels are left out. Its PAW file is pslibrary's, regenerated with an added f projector that was set by agreement with VASP."], "caution": "The crystal's structure or ground state is in some doubt; see the notes after the results.", "structure": {"cell": {"a": 6.885, "b": 4.275, "c": 7.028}, "sites": [["Tm", "4c", 0.0129, 0.25, 0.1884], ["Ru", "4c", 0.3458, 0.25, 0.9347], ["Si", "4c", 0.1972, 0.25, 0.6066]], "relaxed_in": "r²SCAN", "starting_structure": "a calculated one from the Materials Project"}, "values": {"mean_charges_e": {"Tm": 1.56, "Ru": -1.28, "Si": -0.28}, "mean_basin_volumes_Å3": {"Tm": 14.6, "Ru": 20.8, "Si": 16.3}}, "ground_state": {"method": "r²SCAN", "program": "our DFT code", "energy_above_hull_meV_per_atom": 0, "magnetic_order_without_4f_moments": "none"}, "notes_on_the_results": {"notes": ["The remaining notes are on the crystal's structure and ground state.", "Learned potentials relaxed some other structures of this formula and put them higher, and DFT didn't calculate them, so one may still be lower."]}, "run_times": {"this_property": ["Our DFT code, r²SCAN single point with Bader charges (12 atoms, 400 k-points): 46 s on 4 vCPUs (AMD EPYC)."]}}